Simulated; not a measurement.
{"formula": "MgZn2Se3", "space_group": "Cc", "property": "orbital make-up of the electronic states", "method": {"name": "r²SCAN, with Löwdin's projections of the states", "program": "our DFT code", "known_error": "In our tests on 61 crystals, our DFT code and VASP agreed within 0.05 eV on a centre and 1 point on a share nine times in ten, but another choice of orbitals often changes a share by 10 to 60% of itself, and typically moves a centre by 0.1 eV, or by 0.3 for an early metal's d and 0.7 for a metal's p."}, "notes": ["Our DFT code projects the states on free atoms' orbitals, made orthogonal by Löwdin's method, and our own script averages over energy, so counts and shares are approximate.", "A shell's centre is the mean energy of the middle 80% of its filled states, over all its element's atoms, and its marks are the means around their 10% and 90% points. Its count includes its share of the bonds, so a formally empty shell has one too.", "In our tests against measurement (in arXiv:1505.05245 and arXiv:2007.11150), r²SCAN put the d states of Zn and Cd 1.6 to 3.2 eV too high.", "Energies are from the valence-band top, and states are counted down to −17 eV. A shell may have gaps between its marks, so its centre is a mean and needn't be a level. Weight in a distant band can pull a mark far out, and the centre too.", "The shares of the highest filled and the lowest empty state are means over any states that are degenerate with them. Those within 0.3 eV can differ, since a flatter band nearby can outweigh that state.", "These states are calculated without spin–orbit coupling, which would split Se 4p.", "The remaining notes are on the crystal's structure and ground state.", "The gap in r²SCAN is typically 20 to 30% too narrow, by our tests."], "caution": "Some of these results are doubtful; see the notes after them.", "structure": {"cell": {"a": 7.051, "b": 12.24, "c": 7.043, "beta": 109.34}, "sites": [["Mg", "4a", 0, 0.0857, 0], ["Zn", "4a", 0.0008, 0.2526, 0.5004], ["Zn", "4a", 0.0018, 0.4172, 0.0004], ["Se", "4a", 0.3699, 0.4111, 0.1162], ["Se", "4a", 0.3714, 0.2432, 0.629], ["Se", "4a", 0.386, 0.0824, 0.1296]], "relaxed_in": "r²SCAN", "starting_structure": "a calculated one from the Alexandria database"}, "values": {"filled_shells": {"Zn 3d": {"electrons_per_atom": 10.0, "centre_eV": -6.11, "lower_mark_eV": -6.3, "upper_mark_eV": -5.7}, "Se 4p": {"electrons_per_atom": 5.3, "centre_eV": -2.06, "lower_mark_eV": -4.6, "upper_mark_eV": -0.6}}, "shares_within_0.3_eV_of_the_valence_band_top_percent": {"Se 4p": 92, "Zn 3d": 5, "the rest": 3}, "shares_within_0.3_eV_of_the_conduction_band_bottom_percent": {"Se 4p": 8, "the rest": 92}, "shares_of_the_highest_filled_state_percent": {"Se 4p": 93, "Zn 3d": 5, "the rest": 2}, "shares_of_the_lowest_empty_state_percent": {"Se 4p": 1, "the rest": 99}}, "ground_state": {"method": "r²SCAN", "program": "our DFT code", "energy_above_hull_meV_per_atom": 13, "magnetic_order": "none"}, "notes_on_the_results": {"notes": ["The rest of the states lies in shells that aren't named, such as most elements' outer s, or in no orbital, as between the atoms. At the conduction-band bottom it is so large that the named shells are a poor description. Most metals' empty p shells aren't projected on, so their neighbours' counts and shares take in part of that weight."]}, "run_times": {"this_property": ["Our DFT code, r²SCAN single point with density of states (12 atoms, 100 k-points, 900-point k-mesh for the density of states): 2.2 min on 16 vCPUs (Intel Xeon)."]}}